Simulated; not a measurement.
{"formula": "ZrCrFe", "space_group": "Amm2", "property": "magnetic moments under pressure", "method": {"name": "r²SCAN, from cells of slightly less and more volume with the shape and atoms relaxed, at 0 K", "program": "dft", "known_error": "In our tests of r²SCAN on three strongly magnetic metals, the net moment's fall with pressure was within 12% of the measured one in two of them, but three times too small in YFe₂, and in 29 crystals whose d ln m/d ln V was 1 or more, another meta-GGA found no magnetic order in half, and typically differed by a factor of two in the rest."}, "notes": ["r²SCAN can give V, Cr or Mn moments that are too large, or that the real metal lacks, and may then make it far too soft. In one test, on ten metals in which a third or more of the atoms were of those elements and had at least 1 μB, three bulk moduli were 24 to 43% below the measured ones, and the rest within 18%.", "The remaining notes are on the crystal's structure and ground state.", "r²SCAN puts the magnetic metals Cr, Fe and Co too low in energy beside many of their compounds, so one that has been made can seem unstable, most of all where that element is among its competing phases.", "r²SCAN can give a metal moments that are too large, or that the real one lacks, and can choose the wrong order."], "structure": {"cell": {"a": 8.274, "b": 5.215, "c": 8.739}, "sites": [["Zr", "4c", 0.1904, 0, 0], ["Zr", "4c", 0.3159, 0, 0.3351], ["Cr", "2a", 0, 0, 0.4776], ["Cr", "2b", 0.5, 0, 0.8294], ["Cr", "4d", 0, 0.2535, 0.2384], ["Fe", "4c", 0.253, 0, 0.6644], ["Fe", "4e", 0.5, 0.2466, 0.0791]], "relaxed_in": "r²SCAN", "starting_structure": "a calculated one from the Materials Project"}, "values": {"log_moment_slope_with_log_volume": 1.74, "hydrostatic_bulk_modulus_GPa": 103}, "ground_state": {"method": "r²SCAN", "program": "dft", "energy_above_hull_meV_per_atom": 122, "magnetic_order": "ferrimagnetic"}, "notes_on_the_results": {"notes": ["With 2% less and more volume (steps of 0.02 in ln V), and the shape and atoms relaxed, in the same magnetic order, the pressure changes by +2.15 and −1.99 GPa, which is a bulk modulus of 103 GPa. Each 1% of volume changes a by 0.28%, b by 0.34% and c by 0.38%.", "The integral of the spin density's size, which is 1.95 μB per atom, changes by −3.58% when squeezed and by +3.37% when stretched, so d ln m/d ln V is 1.74. The net moment changes by +0.011 and −0.011 μB per formula unit."]}, "run_times": {"this_property": ["r²SCAN relaxation in a fixed cell, 6 runs (12 atoms, 500 k-points, spin-polarised): from 50 s (2 steps) to 4.5 min (5 steps) on 16 vCPUs, summing to 12 min."]}}